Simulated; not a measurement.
{"formula": "Y2SiAt2", "space_group": "R-3m", "property": "refractive index and optical absorption", "method": {"name": "r²SCAN+rVV10 by independent particles, moved to HSE06's gap, without excitons, local fields, phonons or spin–orbit coupling", "program": "dft", "known_error": "In our test on PbTe, whose gap spin–orbit coupling nearly closes, this method falsely made it a solar cell of 28% efficiency."}, "notes": ["Local fields would lower the index and the absorption most for light polarised perpendicular to its layers. In our tests on four layered semiconductors, that index less the one within the layers was 0.2 to 0.6 too high, so a large birefringence may be half the real one, and a small one many times too small or of the wrong sign. If p, d or f levels of At form a band edge, spin–orbit coupling mixes them, which can shrink the spread between polarisations.", "The onsets share the error of HSE06's gap. We have no test against measurement on compounds of Po or At, and in our tests on 56 of Tl, Pb or Bi, HSE06 without spin–orbit coupling missed the measured gap by 0.5 eV on average, and was usually too wide.", "Coordinates of k are in the reciprocal axes of the conventional cell.", "The remaining notes are on the crystal's structure and ground state.", "Nearly all the compounds of At from which the hull is built are copies of like elements' compounds, so a missing competing phase is likelier than usual.", "Spin–orbit coupling, left out unless a result names it, is strong in At. In our r²SCAN tests it raised four astatides' formation energies by 0.2 eV per At atom, lowered KAtF₄'s by as much, and narrowed the astatides' gaps by up to 0.9 eV.", "With spin–orbit coupling a gap in r²SCAN+rVV10 is usually too narrow, so it needn't be nearer the real one than the gap without."], "caution": "Some of these results are doubtful; see the notes after them.", "structure": {"cell": {"a": 4.244, "c": 32.411}, "sites": [["Y", "6c", 0, 0, 0.3807], ["Si", "3a", 0, 0, 0], ["At", "6c", 0, 0, 0.2207]], "relaxed_in": "r²SCAN+rVV10", "starting_structure": "a guess, made by putting other elements into another crystal's structure, with its cell estimated from like compounds, by learned potentials and a fit to DFT's volumes"}, "values": {"refractive_index_at_long_wavelengths": 3.39, "electronic_permittivity": 11.6, "refractive_index_at_589_nm": 2.45, "refractive_index_at_589_nm_by_polarisation": {"across c": 1.96, "along c": 3.43}, "birefringence_at_long_wavelengths": 0.74, "birefringence_at_589_nm": 1.468, "abbe_number": null, "onset_of_direct_absorption_at_1_per_μm_eV": 0.94, "onset_above_band_gap_eV": 0.49, "onset_of_direct_absorption_at_10_per_μm_eV": 1.0, "direct_absorption_at_589_nm_per_μm": 30, "efficiency_of_an_ideal_solar_cell_0.5_μm_thick_by_direct_absorption_percent": 9.4}, "ground_state": {"method": "r²SCAN+rVV10", "program": "dft", "energy_above_hull_meV_per_atom": 0, "magnetic_order": "none"}, "notes_on_the_results": {"notes": ["Spin–orbit coupling takes much of HSE06's gap, so this spectrum, which lacks it, may be far from the real one.", "Every transition is moved up by 0.26 eV, which makes the least direct gap 0.94 eV, as in HSE06. The band gap in HSE06 is 0.46 eV, and without phonons nothing is absorbed between the two.", "The transition across r²SCAN+rVV10's least direct gap, at the zone-boundary point k = (0.5, 0, 0.5), is allowed: its Kane energy 2|p|²/m is 1.42 eV, as a mean over polarisations (2.1 across c and 0.00 along c).", "Some polarisation reaches 1 per μm at 0.94 eV, and at 1.43 eV all of them do, a spread of 0.49 eV. By axis, it is first reached at 0.94 eV across c and 1.43 eV along c.", "Up to 8 eV, the mean ε₂, smoothed by 0.1 eV, has peaks of 12 at 1.1 eV, 7.6 at 4.4 eV and 9.5 at 5.6 eV.", "Light of 589 nm lies above the direct gap, so the index there is the real part of a complex one, which we haven't tested and which can change fast with the wavelength. The mean index doesn't rise from 656 nm to 486, where it is 3.05 and 2.29, so it has no Abbe number.", "The mean indices, the absorption, its onsets and the efficiency are from n and k averaged over the three principal polarisations, whose permittivities are the eigenvalues of the complex tensor. The electronic permittivity is the mean of those eigenvalues in the static limit, and so needn't be the mean index squared. At 589 nm the three polarisations have indices of 1.96, 1.96 and 3.43, and coefficients 4πk/λ of 40, 40 and 12 per μm. Where the polarisations differ much, a real film or powder can be far from their mean, depending on its grains' size and orientation.", "Sunlight (AM1.5G) offers 66.8 mA/cm² above the band gap of 0.46 eV, of which a film 500 nm thick on a mirror, with no reflection at its front, absorbs 51.2 by direct transitions. With only the radiative loss of a perfect absorber with that gap, a film's efficiency would be 9.4%.", "Spin–orbit coupling, which is left out, narrows the band gap by 0.39 eV, but hardly changes the least direct one. A solar cell's efficiency could be far from this one.", "Spin–orbit coupling may invert these bands, which would make this spectrum's edge false.", "The remaining notes are on the crystal's structure and ground state.", "In r²SCAN+rVV10, a gap as narrow as this crystal's is often half the real one, or less.", "Spin–orbit coupling takes the ground state's density of states at the Fermi level from 0.00 to 0.06 per eV per atom."]}, "run_times": {"this_property": ["HSE06 single point with band energies, 2 runs (5 atoms, 100 k-points): 40 s (bands at 2 k-points) and 40 s (bands at 6 k-points) on 16 vCPUs.", "r²SCAN+rVV10 single point with independent-particle optics, 2 runs (5 atoms, 242 k-points): 14 s (1 k-point for the optics, 19 empty bands) and 2.4 min (40 empty bands, k·p interpolation between the k-points) on 4 vCPUs (AMD EPYC).", "Together these used 32 vCPU-minutes."]}}